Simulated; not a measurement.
{"formula": "Rb2HgPtBr6", "space_group": "Fm-3m", "property": "optical response and colour of a metal", "method": {"name": "r²SCAN+rVV10", "program": "dft", "known_error": "In our tests on 21 metals, its reflectance near 633 nm missed the measured one by 4 percentage points in the median, but by 19 to 28 in copper, TiN and AuAl₂, and in an earlier test by 38 in VN."}, "notes": ["The spectrum is that of independent particles, without local fields or spin–orbit coupling. The free electrons' damping isn't calculated, but taken as 0.1 eV. The transitions between bands are smeared by 0.1 eV, and their lifetimes, which would smooth peaks and dips, are left out.", "A reflectance is a flat surface's at normal incidence, and the colour is that of its mirror reflection in daylight. They and ε are means over polarisations. The film is free-standing and has that mean ε, and the sunlight is AM1.5G. The sphere is far smaller than the wavelength, and a value for a range is a mean over photon energy. The dip is the lowest clear local minimum from 390 to 750 nm, and its place is only rough."], "caution": "Some of these results are doubtful; see the notes after them.", "values": {"unscreened_plasma_energy_of_free_electrons_eV": null, "lowest_plasmon_eV": null, "interband_onset_eV": null, "reflectance_percent": {"450 nm": 17, "550 nm": 19, "633 nm": 49, "650 nm": 56}, "permittivity_at_633_nm": {"ε1": -2.0, "ε2": 2.0}, "dip_in_reflectance": {"wavelength_nm": 570, "reflectance_percent": 17}, "interband_ε2": {"0.5 eV": 41, "0.75 eV": 24, "1 eV": 18, "1.25 eV": 16, "1.5 eV": 10, "2 eV": 1.9, "3 eV": 1.9, "5 eV": 1.3}, "plasmonic_quality_−ε1/ε2_at_633_nm": 0.97, "colour_CIELAB": {"L*": 56, "a*": 15, "b*": 11, "C*": 19}, "sunlight_absorbed_by_an_opaque_piece_percent": 56, "daylight_through_a_10_nm_film_percent": 75, "absorption_of_a_small_sphere_in_water_um2_per_um3": {"400 to 700 nm": 37, "700 to 1350 nm": 14}, "mean_interband_ε2_from_800_to_2500_nm": 20}, "structure": {"cell": {"a": 10.815}, "sites": [["Rb", "8c", 0.25, 0.25, 0.25], ["Hg", "4a", 0, 0, 0], ["Pt", "4b", 0.5, 0.5, 0.5], ["Br", "24e", 0.2661, 0, 0]], "relaxed_in": "r²SCAN+rVV10", "starting_structure": "a calculated one from the Alexandria database"}, "ground_state": {"method": "r²SCAN+rVV10", "program": "dft", "energy_above_hull_meV_per_atom": 77, "magnetic_order": "none"}, "notes_on_the_results": {"notes": ["In this method it is a semimetal, whose few free carriers depend on how the Fermi level is smeared. Their plasma energy comes out about 0.9 eV, which is too rough to count as a value, and the plasmon gets none either.", "Up to 8 eV, the mean ε₂ of the transitions between bands has local peaks of 3.4 at 2.4 eV and 2.2 at 4.0 eV. It is already over 1 at 0.3 eV, the lowest energy that is looked at, so no onset is given. But it falls under 1 higher up. Counting only energies below 5 eV, it stays there longest from 3.47 eV, and that stretch ends at 3.69 eV.", "Between 0.5 and 5 eV, a small sphere of it in water absorbs with its most prominent peak at 1.89 eV, where its cross-section for each volume is 80 μm² per μm³ and ε is −2.9 + 2.4i. The sphere's plasmon needs ε₁ near −3.5 and a small ε₂.", "The remaining notes are on the crystal's structure and ground state.", "The ground state's bands, in r²SCAN+rVV10, touch or overlap only slightly, and that functional can close a real gap."]}, "run_times": {"this_property": ["r²SCAN+rVV10 single point with independent-particle optics (10 atoms, 6×6×6 k-mesh, 139 bands, k·p interpolation between the k-points): 74 s on 4 vCPUs (Intel Xeon)."]}}